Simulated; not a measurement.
{"title": "Ga(CH₃)₃(g) → Ga(CH₃)₂* + CH₃*, at two bonded surface atoms (bare Sc and bare N) on GaN(10-10)", "sort": "dissociative adsorption", "process": "epitaxy on GaN from the vapour, or its doping, pretreatment or contamination", "equation": "Ga(CH₃)₃(g) → Ga(CH₃)₂* + CH₃*", "surface": "GaN(10-10): the unreconstructed m-plane. It is clean. The site is two bonded surface atoms (Sc and N), which are bare. In the equation, * marks a group on the surface.", "molecules": ["trimethylgallium"], "series": [{"series": "dissociative adsorption, as the site's atoms change (reaction: Ga(CH₃)₃(g) → Ga(CH₃)₂* + CH₃*; crystal: GaN; face: (10-10); cover of the other sites: none; site: two bonded surface atoms)", "what_changes": "the site's atoms", "here": "at two bonded surface atoms (bare Sc and bare N)"}, {"series": "dissociative adsorption, as the reaction changes (crystal: GaN; face: (10-10); cover of the other sites: none; at two bonded surface atoms (bare Sc and bare N))", "what_changes": "the reaction", "here": "Ga(CH₃)₃(g) → Ga(CH₃)₂* + CH₃*"}], "method": {"slab": "The slab has 6 atomic layers, and was built at the bulk's r²SCAN+rVV10 lattice constants. Its lowest two layers are held, as is the underside's ending of H. The top's reconstruction and cover were chosen, and weren't tested against others. For this record DFT relaxed all but the 48 held atoms of the slab's 112 (Ga₄₇ScN₄₈H₁₆), in a periodic cell of 12.71 by 10.35 Å at 90° (1.32 nm²) that is 25 Å high.", "dft": "Plane-wave PAW DFT in our DFT code, with a cutoff of 510 eV (around which the plane waves fade out), a 2×2 mesh of k-points shifted from Γ by 0.5 and 0.5 of a step, Gaussian smearing of 0.02 eV and a dipole correction. Each gas is one molecule in a box, at the same cutoff. Structures were converged on r²SCAN+rVV10's own forces, to 0.03 eV/Å unless a doubt says otherwise, by our optimiser, in which a learned potential only chooses the next point. Each energy is then a single point with a search for lower electronic states, magnetic ones included. The values in HSE06-D3(BJ), rev-vdW-DF2, RPBE and ωB97M-V are such single points on r²SCAN+rVV10's structures, and not those methods' own minima or saddles. RPBE has no dispersion term, so can put a state that dispersion binds, as it does a large adsorbed molecule, far too high.", "search": "Paths were searched with the potential PET-MAD (PET-MAD-S 1.6, learned from r²SCAN without spin), with D3(BJ) added. From 2 choices of reacting atoms it relaxed 80 poses with the bonds half made, tried to climb from 13 of them to saddles, and drove the bonds from 26 other starts, and found 17 paths, repeats included. The choices were of these sorts: Ga(CH₃)₂ goes to the Sc atom and CH₃ to the N atom; Ga(CH₃)₂ goes to the N atom and CH₃ to the Sc atom. One of the lowest paths was then tried in DFT. A lower path, or another reaction altogether, may exist. Any barrier between the gas and the path's start wasn't searched for in DFT.", "zero_point_terms": "They are harmonic, from the vibrations of 19 atoms at and around the reacting bonds, with all the others held. Each is for r²SCAN+rVV10's own states, and needn't suit a method whose value is between others.", "warnings": "The optimiser's points go through the program's interface for dynamics, which can warn of a trajectory's energy whenever the search jumps to an unrelated structure. A real change of electronic state at a given structure shows against its single point, and is then listed as a doubt."}, "known_errors": ["This sort of step missed our check against measurements. Against 3 measured activation energies of hydrides' and HCl's sticking on Si(001) and Ge(001), with zero-point terms added and the lowest of our mechanisms for each, r²SCAN+rVV10 was off by 0.33 eV on average (98% of their mean size), and too low in each. On the same structures the error was 0.26 eV (77%) in HSE06-D3(BJ), 0.21 eV (62%) in rev-vdW-DF2, 0.19 eV (57%) in RPBE. An apparent activation energy of sticking is only a rough measure of the saddle's energy from the gas.", "In 94 random steps of this kind, a second search with two to four times the tries found a path more than 0.1 eV lower, or one with no barrier, in 6, where barriers averaged 1.0 eV. Six slower ones hadn't ended, and neither search can find a mechanism that wasn't among its routes.", "On our structures, mostly of non-metals, VASP's single points repeated 133 of r²SCAN+rVV10's barriers to 0.008 eV on average (1% of their mean size), and 159 reaction energies to 0.012 eV (1%). A finer k-mesh moved such values by under 0.01 eV on average (under 1%), and by 0.17 eV at most.", "Energies are electronic ones, extrapolated to no smearing, with no zero-point, thermal or entropy terms and no spin–orbit coupling. They hold for this slab and coverage, and the slab's size wasn't varied for this case."], "reacting_bonds": {"site_and_mechanism": "Ga(CH₃)₂ goes to the N atom and CH₃ to the Sc atom", "bonds_to_form": ["Ga113–N6", "C114–Sc2"], "bonds_to_break": ["Ga113–C114"]}, "outcome": "No stable product was found. The atoms were dragged into the product's bonding, and fell out of it when they were let go.", "values": [{"quantity": "barrier", "definition": "No saddle was found, in r²SCAN+rVV10. The other methods didn't test that.", "eV": null}, {"quantity": "adsorption energy", "definition": "The energy of the path's start less that of the reactants apart. It's negative where the gas binds, before it reacts. Only places near the reacting sites were searched.", "eV": {"r²SCAN+rVV10": -2.3, "HSE06-D3(BJ)": -2.5, "rev-vdW-DF2": -1.97, "RPBE": -0.88, "ωB97M-V": -2.39}, "agreement": "The slab's 4 methods with dispersion agree on the sign, and span 0.53 eV, or 23% of r²SCAN+rVV10's value. RPBE, without dispersion, has the same sign as r²SCAN+rVV10.", "zero_point_term_to_add_eV": {"r²SCAN+rVV10": 0.05}}], "states": {"about": "All of these are r²SCAN+rVV10's, unless a key names another method. An atom's number is its place in the cell, and a bonded neighbour is any atom within about 1.3 times the sum of the covalent radii, which at a saddle can be a mere contact. Energies count from the surface before the step, with any arriving gas far away. A slab's gap and edges are those of the whole thin slab at its k-points, surface states and underside included, so they aren't the material's own. Those points omit Γ, so they can overstate even the slab's gap, and serve only to compare states. Where a molecule has no bound empty level, its LUMO is a state of its box. The dipole is the whole cell's, and is positive where its positive end is on top.", "in_order": [{"state": "the surface before the step", "is": "a minimum", "bonded_neighbours_Å": {"Sc2": "N6 1.93, N23 2.07, N22 2.07", "N6": "Ga27 1.88, Ga26 1.88, Sc2 1.93"}, "bader_charges_e": {"Sc2": 1.87, "N6": -1.65}, "gap_eV": {"r²SCAN+rVV10": 2.66, "HSE06-D3(BJ)": 3.43}, "band_edges_from_the_vacuum_eV": {"r²SCAN+rVV10": {"highest_filled": -5.5, "lowest_empty": -2.84}, "HSE06-D3(BJ)": {"highest_filled": -5.88, "lowest_empty": -2.45}}, "dipole_e_Å": 0.48}, {"state": "the arriving gas", "is": "a molecule of GaC₃H₉", "lengths_Å": {"Ga113–C114": 1.96}, "bonded_neighbours_Å": {"Ga113": "C118 1.96, C114 1.96, C122 1.96", "C114": "H116 1.09, H117 1.09, H115 1.09, Ga113 1.96"}, "bader_charges_e": {"Ga113": 1.31, "C114": -0.41}, "homo_lumo_gap_eV": {"r²SCAN+rVV10": 5.45, "HSE06-D3(BJ)": 6.18}}, {"state": "the path's start", "is": "a minimum", "energy_eV": -2.3, "lengths_Å": {"Ga113–N6": 2.02, "C114–Sc2": 2.35, "Ga113–C114": 2.14}, "bonded_neighbours_Å": {"Sc2": "N6 2.03, N22 2.08, N23 2.08, C114 2.35", "N6": "Ga27 1.91, Ga26 1.91, Ga113 2.02, Sc2 2.03", "Ga113": "C122 1.98, C118 1.98, C114 2.14, N6 2.02", "C114": "H116 1.09, H117 1.11, H115 1.11, Ga113 2.14, Sc2 2.35"}, "bader_charges_e": {"Sc2": 1.92, "N6": -1.68, "Ga113": 1.37, "C114": -0.54, "sum over the atoms from the gas": -0.12}, "gap_eV": {"r²SCAN+rVV10": 2.74, "HSE06-D3(BJ)": 3.58}, "dipole_e_Å": 0.25}, {"state": "the path's end", "is": "no minimum, but the point to which the atoms were dragged", "energy_eV": -2.02, "lengths_Å": {"Ga113–N6": 1.96, "C114–Sc2": 2.26, "Ga113–C114": 2.64}}]}, "structures": {"about": "Positions in Å of the reacting groups and the atoms that hold them, with the vacuum along +z. The slab is periodic in its plane, so two bonded atoms may be printed a cell apart. The minima and saddles are r²SCAN+rVV10's.", "the path's start": "Sc2 4.76 2.48 14.19; N6 4.77 4.49 13.92; N22 3.15 1.91 13.00; N23 6.38 1.91 13.00; Ga26 3.18 5.12 13.06; Ga27 6.35 5.12 13.06; Ga113 4.76 4.82 15.91; C114 4.74 2.76 16.52; H115 5.62 2.11 16.40; H116 4.72 2.98 17.59; H117 3.84 2.12 16.38; C118 3.12 5.75 16.51; H119 3.08 5.77 17.60; H120 3.16 6.80 16.20; H121 2.20 5.32 16.12; C122 6.42 5.70 16.53; H123 6.44 5.73 17.63; H124 7.34 5.24 16.17; H125 6.42 6.75 16.21"}, "run_times": ["relaxations with the learned potential PET-MAD and D3(BJ) (112 atoms): 29 s on 8 vCPUs (Intel Xeon).", "search for the step's paths with the learned potential PET-MAD and D3(BJ) (125 atoms): 5,314 s on 16 vCPUs (AMD EPYC).", "r²SCAN+rVV10 relaxation in our DFT code, with the learned potential PET-MAD choosing the steps, 3 runs (112 to 125 atoms): 93 to 286 s each on 16 vCPUs (AMD EPYC, Intel Xeon).", "r²SCAN+rVV10 single point in our DFT code, with a search for lower electronic states, 5 runs (112 to 125 atoms): 152 to 492 s each on 16 vCPUs (AMD EPYC, AMD EPYC 9755, Intel Xeon, Intel Xeon 6975P-C).", "r²SCAN+rVV10 relaxation of a molecule in our DFT code, with the learned potential PET-MAD choosing the steps (13 atoms): 19 s on 8 vCPUs (AMD EPYC).", "r²SCAN+rVV10 single point of a molecule in our DFT code, with a search for lower electronic states (13 atoms): 30 s on 8 vCPUs (AMD EPYC).", "r²SCAN+rVV10 search for saddles and their ends in our DFT code, with the learned potential PET-MAD choosing the steps (125 atoms): 884 s on 16 vCPUs (AMD EPYC).", "rev-vdW-DF2 single point of a molecule in our DFT code, with a search for lower electronic states (13 atoms): 15 s on 8 vCPUs (AMD EPYC).", "RPBE single point of a molecule in our DFT code, with a search for lower electronic states (13 atoms): 14 s on 8 vCPUs (AMD EPYC).", "HSE06-D3(BJ) single point of a molecule in our DFT code, with a search for lower electronic states (13 atoms): 25 s on 8 vCPUs (AMD EPYC).", "ωB97M-V single point of a molecule in our DFT code, with a search for lower electronic states (13 atoms): 55 s on 8 vCPUs (AMD EPYC).", "rev-vdW-DF2 single point in our DFT code, with a search for lower electronic states, 2 runs (112 to 125 atoms): 147 to 229 s each on 16 vCPUs (AMD EPYC 9755, Intel Xeon).", "RPBE single point in our DFT code, with a search for lower electronic states, 2 runs (112 to 125 atoms): 68 to 72 s each on 16 vCPUs (AMD EPYC).", "HSE06-D3(BJ) single point in our DFT code, with a search for lower electronic states, 2 runs (112 to 125 atoms): 23 to 30 s each on one H100.", "ωB97M-V single point in our DFT code, with a search for lower electronic states, 2 runs (112 to 125 atoms): 64 to 78 s each on one H100.", "r²SCAN+rVV10 force constants by finite differences in our DFT code (13 atoms): 217 s on 8 vCPUs (AMD EPYC).", "r²SCAN+rVV10 force constants by finite differences in our DFT code, 2 runs (112 to 125 atoms): 723 to 5,114 s each on 16 vCPUs (AMD EPYC, Intel Xeon).", "search for the lowest product with the learned potential PET-MAD and D3(BJ) (125 atoms): 242 s on 16 vCPUs (Intel Xeon)."]}